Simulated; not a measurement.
{"formula": "Ti5Ni2Ge", "space_group": "I4/mcm", "property": "relaxed structure and formation energy", "method": {"name": "r²SCAN", "program": "dft", "known_error": "On alloys and other crystals with few anions or none in our tests, it missed measured formation enthalpies by 0.05 eV per atom and volumes by 1.5% on average. Its competing phases and elements may have used any of our builds. Put on one zero, their energies agreed within 0.13 meV per atom in nine of ten, but about one magnetic run in fifty ended in another state."}, "notes": ["A learned potential took the relaxation's first steps, and DFT finished it. No distortion of lower symmetry was looked for, except any that an order of spins or orbitals brings, so the crystal may be unstable against one.", "The hull is built from a list of measured and predicted phases of these elements, in the same method. Most of those were relaxed by a learned potential and then loosely by DFT, which in a few left the potential's cell as it was.", "In our tests the cohesive energies of 22 transition metals missed by 0.4 eV per atom on average, and a compound carries its elements' errors in proportion.", "The states at the Fermi level are averaged over about 0.1 eV.", "A label such as Ti1 counts that element's sites, in the structure's order.", "The formation energy is relative to ω-Ti (lower in r²SCAN than its usual form), ferromagnetic fcc Ni and diamond Ge.", "Our list of phases has no other structure of this formula, so none was compared."], "values": {"formation_energy_eV_per_atom": -0.388, "energy_above_hull_meV_per_atom": 69, "cohesive_energy_eV_per_atom": 4.96, "band_gap_eV": 0.0, "states_at_fermi_level_per_eV_per_atom": 0.95, "unenhanced_sommerfeld_coefficient_mJ_per_K2_per_mol_of_atoms": 2.23, "density_g_per_cm3": 5.91, "volume_Å3_per_atom": 15.09, "magnetic_order": "none", "dimensions_of_bonding": 3, "is_polar": false, "nearest_neighbours_Å": {"Ni–Ni": 2.34, "Ti–Ni": 2.41, "Ti–Ge": 2.63}, "neighbours": {"Ti1": "4 Ni at 2.41 Å, 8 Ti at 3.03 Å and 2 Ge at 3.17 Å", "Ti2": "2 Ge at 2.63 Å, 3 Ni (2 at 2.65 and 1 at 2.66 Å) and 10 Ti at 2.74 to 3.29 Å", "Ni": "1 Ni at 2.34 Å and 8 Ti (2 at 2.41, 4 at 2.65 and 2 at 2.66 Å)", "Ge": "10 Ti (8 at 2.63 and 2 at 3.17 Å)"}, "shortest_distances_of_other_pairs_Å": {"Ni–Ge": 3.98}, "lowest_mixture_of_other_formulas": [{"formula": "Ti6NiGe2", "space_group": "P-62m", "share_of_atoms": 0.562, "formation_energy_eV_per_atom": -0.54, "structure_is_by_analogy": true}, {"formula": "TiNi", "space_group": "Cmcm", "share_of_atoms": 0.25, "formation_energy_eV_per_atom": -0.4, "structure_is_from": "the Materials Project"}, {"formula": "Ti2Ni", "space_group": "Fd-3m", "share_of_atoms": 0.188, "formation_energy_eV_per_atom": -0.28, "structure_is_from": "the Materials Project"}], "energy_above_that_mixture_meV_per_atom": 69}, "structure": {"cell": {"a": 6.174, "c": 12.665}, "sites": [["Ti", "4c", 0, 0, 0], ["Ti", "16l", 0.157, 0.657, 0.1534], ["Ni", "8h", 0.3658, 0.8658, 0], ["Ge", "4a", 0, 0, 0.25]], "relaxed_in": "r²SCAN", "before_relaxation": {"source": "a calculated one from the Alexandria database", "space_group": "I4/mcm", "cell": {"a": 6.231, "c": 12.63}, "sites": [["Ti", "4c", 0, 0, 0], ["Ti", "16l", 0.156, 0.656, 0.1545], ["Ni", "8h", 0.3655, 0.8655, 0], ["Ge", "4a", 0, 0, 0.25]]}}, "notes_on_the_results": {"notes": ["No lower state came from starting with parallel or opposed spins."]}, "run_times": {"relaxation_and_ground_state": ["The learned potential PET-OMat, first guess at the structure, which DFT may not use (16 atoms): 7 s on 4 vCPUs (AMD EPYC).", "r²SCAN single point, 10 runs (16 atoms): from 15 s (147 k-points, light settings) to 59 s (392 k-points) on 4 vCPUs (Intel Xeon), summing to 6.9 min.", "r²SCAN single point, 8 runs (spin-polarised, light settings): from 14 s (16 atoms, 147 k-points) to 42 s (32 atoms, 64 k-points) on 16 vCPUs (Intel Xeon), summing to 4.5 min.", "r²SCAN relaxation (16 atoms, 144 k-points, 6 steps): 18 s on 16 vCPUs (Intel Xeon).", "r²SCAN single point with band energies (16 atoms, 200 k-points, bands at 99 k-points): 18 s on 16 vCPUs (Intel Xeon).", "Together these used 1.8 vCPU-hours."]}}